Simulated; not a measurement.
{"formula": "Fe3Co5", "space_group": "I4mm", "property": "orbital make-up of the electronic states", "method": {"name": "r²SCAN, with Löwdin's projections of the states", "program": "our DFT code", "known_error": "In our tests on 61 crystals, our DFT code and VASP agreed within 0.05 eV on a centre and 1 point on a share nine times in ten, but another choice of orbitals often changes a share by 10 to 60% of itself, and typically moves a centre by 0.1 eV, or by 0.3 for an early metal's d and 0.7 for a metal's p."}, "notes": ["Our DFT code projects the states on free atoms' orbitals, made orthogonal by Löwdin's method, and our own script averages over energy, so counts and shares are approximate.", "A shell's centre is the mean energy of the middle 80% of its filled states, over all its element's atoms, and its marks are the means around their 10% and 90% points. Its count includes its share of the bonds, so a formally empty shell has one too.", "Energies are from the Fermi level, and states are counted down to −12 eV. A shell may have gaps between its marks, so its centre is a mean and needn't be a level. Weight in a distant band can pull a mark far out, and the centre too.", "Densities of states are of both spins, and are converged to about 5%, except beside narrow peaks and in dips. Those at the Fermi level are averaged over about 0.1 eV, so beside a steep edge they take in its tail.", "The rest of the states lies in shells that aren't named, such as most elements' outer s, or in no orbital, as between the atoms. Most metals' empty p shells aren't projected on, so their neighbours' counts and shares take in part of that weight.", "The remaining notes are on the crystal's structure and ground state.", "r²SCAN puts the magnetic metals Cr, Fe and Co too low in energy beside many of their compounds, so one that has been made can seem unstable, most of all where that element is among its competing phases.", "r²SCAN can give a metal moments that are too large, or that the real one lacks, and can choose the wrong order."], "caution": "The crystal's structure or ground state is in some doubt; see the notes after the results.", "values": {"filled_shells": {"Fe 3d": {"electrons_per_atom": 6.7, "centre_eV": -3.12, "lower_mark_eV": -5.3, "upper_mark_eV": -1.4}, "Co 3d": {"electrons_per_atom": 7.7, "centre_eV": -3.14, "lower_mark_eV": -5.2, "upper_mark_eV": -1.4}}, "states_at_the_fermi_level_per_eV_per_atom": 0.72, "mean_states_per_eV_per_atom_in_ranges_from_the_fermi_level": {"−1.5 to 0 eV": 0.56, "−0.3 to 0 eV": 0.66, "0 to 0.3 eV": 0.81, "0 to 1.5 eV": 1.05}, "shares_at_the_fermi_level_percent": {"Co 3d": 62, "Fe 3d": 25, "the rest": 14}, "states_at_the_fermi_level_per_eV_per_atom_of_its_element": {"Fe 3d": 0.47, "Co 3d": 0.71}}, "structure": {"cell": {"a": 3.983, "c": 11.387}, "sites": [["Fe", "2a", 0, 0, 0], ["Fe", "4b", 0, 0.5, 0.1323], ["Co", "2a", 0, 0, 0.2558], ["Co", "2a", 0, 0, 0.5048], ["Co", "2a", 0, 0, 0.7541], ["Co", "4b", 0, 0.5, 0.3813]], "relaxed_in": "r²SCAN", "starting_structure": "a calculated one from the Alexandria database"}, "ground_state": {"method": "r²SCAN", "program": "our DFT code", "energy_above_hull_meV_per_atom": 58, "magnetic_order": "ferromagnetic"}, "notes_on_the_results": {"notes": ["Within 1.5 eV of the Fermi level the density of states, per eV and atom and averaged over about 0.1 eV, is highest (1.38) at +1.45 eV. Within 1.5 eV of the Fermi level it is lowest (0.24) at −0.45 eV.", "The remaining notes are on the crystal's structure and ground state.", "Another structure of this formula, one from Alexandria in space group Cmmm, lies 44 meV per atom below the crystal."]}, "run_times": {"this_property": ["Our DFT code, r²SCAN single point with density of states (8 atoms, 10×10×10 k-mesh, 18×18×18 k-mesh for the density of states, spin-polarised): 1.8 min on 16 vCPUs (Intel Xeon)."]}}